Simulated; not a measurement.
{"series": "abstraction by a radical, as the reaction changes (crystal: 4H-SiC; face: (0001) with bilayer steps; cover of the other sites: H; other atom's group: H; at a surface C atom at a step's edge)", "what_changes": "the reaction", "about": "These values are gathered from the members' own records, and the series may have further members that aren't given here. A pair of members is compared in the methods that have both. The methods disagree on it if two put it in opposite orders, each by more than any stated margin, and it's otherwise too close to tell if one is within that margin. Signs are counted likewise. A percentage is null where the mean size is within the margin. Agreement between methods doesn't show that they're right.", "quantities": [{"quantity": "the barrier from the lowest earlier minimum on the surface to the saddle, in eV"}, {"quantity": "the largest rise on the whole way from the reactants to the products, any desorption included, in eV"}, {"quantity": "the saddle's energy from the gas, in eV"}, {"quantity": "the adsorption energy, in eV", "methods_and_checks": ["Plane-wave PAW DFT on slabs in the DFT code, with no zero-point terms. A learned potential proposed the structures, r²SCAN+rVV10 converged them, and any other method is a single point on those. This sort of step missed our check against measurements. Against 3 measured activation energies for an H atom to take hydrogen from silicon or diamond, with zero-point terms added and the lowest of our mechanisms for each, r²SCAN+rVV10 was off by 0.15 eV on average (131% of their mean size), and too low in each. Most of that error is diamond's, as silicon has almost no barrier. RPBE has no dispersion term, so can put a state that dispersion binds, as it does a large adsorbed molecule, far too high. The methods' agreement is therefore also counted without it. A value “on a cluster” is a hybrid's on the slab, corrected to the named method on a cluster that is cut from it, and so isn't independent of that hybrid's."], "members": [{"member": "H(g) + CH₃* → CH₂* + H₂(g)", "r²SCAN+rVV10": -0.07, "CCSD(T) on a cluster": 0.04, "HSE06-D3(BJ)": -0.01, "rev-vdW-DF2": -0.07, "RPBE": 0.08, "ωB97M-V": 0.06}, {"member": "H(g) + CH₃* → CH₄(g)", "note": "Its radical was aimed by rule.", "r²SCAN+rVV10": -0.1, "CCSD(T) on a cluster": 0.08, "HSE06-D3(BJ)": 0.0, "rev-vdW-DF2": -0.1, "RPBE": 0.1, "ωB97M-V": 0.09}, {"member": "H(g) + Cl* → HCl(g)", "r²SCAN+rVV10": -0.09, "CCSD(T) on a cluster": 0.02, "HSE06-D3(BJ)": -0.02, "rev-vdW-DF2": -0.09, "RPBE": 0.1, "ωB97M-V": 0.06}, {"member": "H(g) + F* → HF(g)", "note": "Its own record lists a doubt.", "r²SCAN+rVV10": -0.07, "CCSD(T) on a cluster": 0.02, "HSE06-D3(BJ)": -0.03, "rev-vdW-DF2": -0.07, "RPBE": 0.09, "ωB97M-V": 0.04}, {"member": "H(g) + NH₂* → NH* + H₂(g)", "note": "Its radical was aimed by rule.", "r²SCAN+rVV10": -0.15, "CCSD(T) on a cluster": -0.02, "HSE06-D3(BJ)": -0.05, "rev-vdW-DF2": -0.18, "RPBE": 0.01, "ωB97M-V": 0.03}, {"member": "H(g) + SiH₂Cl* → SiH₂* + HCl(g)", "note": "Its radical was aimed by rule.", "r²SCAN+rVV10": -0.08, "CCSD(T) on a cluster": -0.02, "HSE06-D3(BJ)": -0.04, "rev-vdW-DF2": -0.07, "RPBE": 0.07, "ωB97M-V": 0.03}], "agreement": {"margin": 0.03, "all methods but CCSD(T) on a cluster and RPBE": {"on_each_member's_sign": {"agree": 0, "disagree": 4, "too_close_to_tell": 2}, "on_each_pair's_order": {"agree": 1, "disagree": 0, "too_close_to_tell": 14}}, "all methods": {"on_each_member's_sign": {"agree": 0, "disagree": 5, "too_close_to_tell": 1}, "on_each_pair's_order": {"agree": 1, "disagree": 0, "too_close_to_tell": 14}}, "HSE06-D3(BJ) against r²SCAN+rVV10": {"on_each_member's_sign": {"agree": 2, "disagree": 0, "too_close_to_tell": 4}, "on_each_pair's_order": {"agree": 2, "disagree": 0, "too_close_to_tell": 13}, "mean_difference": 0.0683, "mean_absolute_difference_as_percent_of_the_mean_size": 73.2, "mean_absolute_difference_in_changes_between_members_as_percent_of_their_mean_size": 98.0}, "rev-vdW-DF2 against r²SCAN+rVV10": {"on_each_member's_sign": {"agree": 6, "disagree": 0}, "on_each_pair's_order": {"agree": 5, "disagree": 0, "too_close_to_tell": 10}, "mean_difference": -0.00333, "mean_absolute_difference_as_percent_of_the_mean_size": 7.1, "mean_absolute_difference_in_changes_between_members_as_percent_of_their_mean_size": 40.0}, "ωB97M-V against r²SCAN+rVV10": {"on_each_member's_sign": {"agree": 0, "disagree": 4, "too_close_to_tell": 2}, "on_each_pair's_order": {"agree": 1, "disagree": 0, "too_close_to_tell": 14}, "mean_difference": 0.145, "mean_absolute_difference_as_percent_of_the_mean_size": 155.4, "mean_absolute_difference_in_changes_between_members_as_percent_of_their_mean_size": 126.0}, "CCSD(T) on a cluster against r²SCAN+rVV10": {"on_each_member's_sign": {"agree": 0, "disagree": 2, "too_close_to_tell": 4}, "on_each_pair's_order": {"agree": 4, "disagree": 0, "too_close_to_tell": 11}, "mean_difference": 0.113, "mean_absolute_difference_as_percent_of_the_mean_size": 121.4, "mean_absolute_difference_in_changes_between_members_as_percent_of_their_mean_size": 144.0}, "RPBE against r²SCAN+rVV10": {"on_each_member's_sign": {"agree": 0, "disagree": 5, "too_close_to_tell": 1}, "on_each_pair's_order": {"agree": 5, "disagree": 0, "too_close_to_tell": 10}, "mean_difference": 0.168, "mean_absolute_difference_as_percent_of_the_mean_size": 180.4, "mean_absolute_difference_in_changes_between_members_as_percent_of_their_mean_size": 74.0}}}, {"quantity": "the reaction energy, in eV", "methods_and_checks": [{"for": ["H(g) + CH₃* → CH₂* + H₂(g)", "H(g) + CH₃* → CH₄(g)", "H(g) + Cl* → HCl(g)", "H(g) + F* → HF(g)", "H(g) + NH₂* → NH* + H₂(g)", "H(g) + SiH₂Cl* → SiH₂* + HCl(g)"], "about": "Plane-wave PAW DFT on slabs in the DFT code, with no zero-point terms. A learned potential proposed the structures, r²SCAN+rVV10 converged them, and any other method is a single point on those. This sort of step missed our check against measurements. Against 3 measured activation energies for an H atom to take hydrogen from silicon or diamond, with zero-point terms added and the lowest of our mechanisms for each, r²SCAN+rVV10 was off by 0.15 eV on average (131% of their mean size), and too low in each. Most of that error is diamond's, as silicon has almost no barrier. RPBE has no dispersion term, so can put a state that dispersion binds, as it does a large adsorbed molecule, far too high. The methods' agreement is therefore also counted without it. A value “on a cluster” is a hybrid's on the slab, corrected to the named method on a cluster that is cut from it, and so isn't independent of that hybrid's."}, {"for": ["H(g) + SiH₃* → SiH₂* + H₂(g)"], "about": "Plane-wave PAW DFT on slabs in the DFT code, with no zero-point terms. A learned potential proposed the structures, r²SCAN+rVV10 converged them, and any other method is a single point on those. This sort of step missed our check against measurements. Against 3 measured activation energies for an H atom to take hydrogen from silicon or diamond, with zero-point terms added and the lowest of our mechanisms for each, r²SCAN+rVV10 was off by 0.15 eV on average (131% of their mean size), and too low in each. Most of that error is diamond's, as silicon has almost no barrier. RPBE has no dispersion term, so can put a state that dispersion binds, as it does a large adsorbed molecule, far too high. The methods' agreement is therefore also counted without it."}], "members": [{"member": "H(g) + CH₃* → CH₂* + H₂(g)", "r²SCAN+rVV10": -0.54, "CCSD(T) on a cluster": -0.38, "HSE06-D3(BJ)": -0.32, "rev-vdW-DF2": -0.57, "RPBE": -0.53, "ωB97M-V": -0.35}, {"member": "H(g) + CH₃* → CH₄(g)", "note": "Its radical was aimed by rule.", "r²SCAN+rVV10": -1.49, "CCSD(T) on a cluster": -1.26, "HSE06-D3(BJ)": -1.23, "rev-vdW-DF2": -1.43, "RPBE": -1.87, "ωB97M-V": -1.23}, {"member": "H(g) + Cl* → HCl(g)", "r²SCAN+rVV10": -1.45, "CCSD(T) on a cluster": -1.27, "HSE06-D3(BJ)": -1.24, "rev-vdW-DF2": -1.39, "RPBE": -1.82, "ωB97M-V": -1.24}, {"member": "H(g) + F* → HF(g)", "note": "Its own record lists a doubt.", "r²SCAN+rVV10": -1.85, "CCSD(T) on a cluster": -1.84, "HSE06-D3(BJ)": -1.83, "rev-vdW-DF2": -1.8, "RPBE": -2.01, "ωB97M-V": -1.71}, {"member": "H(g) + NH₂* → NH* + H₂(g)", "note": "Its radical was aimed by rule.", "r²SCAN+rVV10": -0.68, "CCSD(T) on a cluster": -0.52, "HSE06-D3(BJ)": -0.45, "rev-vdW-DF2": -0.75, "RPBE": -0.75, "ωB97M-V": -0.5}, {"member": "H(g) + SiH₂Cl* → SiH₂* + HCl(g)", "note": "Its radical was aimed by rule.", "r²SCAN+rVV10": -0.19, "HSE06-D3(BJ)": -0.09, "rev-vdW-DF2": -0.33, "RPBE": -0.5, "ωB97M-V": 0.0}, {"member": "H(g) + SiH₃* → SiH₂* + H₂(g)", "r²SCAN+rVV10": -1.07, "HSE06-D3(BJ)": -0.92, "rev-vdW-DF2": -1.16, "RPBE": -1.09, "ωB97M-V": -0.84}], "agreement": {"margin": 0.03, "all methods but CCSD(T) on a cluster and RPBE": {"on_each_member's_sign": {"agree": 6, "disagree": 0, "too_close_to_tell": 1}, "on_each_pair's_order": {"agree": 20, "disagree": 0, "too_close_to_tell": 1}}, "all methods": {"on_each_member's_sign": {"agree": 6, "disagree": 0, "too_close_to_tell": 1}, "on_each_pair's_order": {"agree": 19, "disagree": 0, "too_close_to_tell": 2}}, "HSE06-D3(BJ) against r²SCAN+rVV10": {"on_each_member's_sign": {"agree": 7, "disagree": 0}, "on_each_pair's_order": {"agree": 20, "disagree": 0, "too_close_to_tell": 1}, "mean_difference": 0.17, "mean_absolute_difference_as_percent_of_the_mean_size": 16.4, "mean_absolute_difference_in_changes_between_members_as_percent_of_their_mean_size": 13.7}, "rev-vdW-DF2 against r²SCAN+rVV10": {"on_each_member's_sign": {"agree": 7, "disagree": 0}, "on_each_pair's_order": {"agree": 21, "disagree": 0}, "mean_difference": -0.0229, "mean_absolute_difference_as_percent_of_the_mean_size": 6.9, "mean_absolute_difference_in_changes_between_members_as_percent_of_their_mean_size": 13.3}, "ωB97M-V against r²SCAN+rVV10": {"on_each_member's_sign": {"agree": 6, "disagree": 0, "too_close_to_tell": 1}, "on_each_pair's_order": {"agree": 20, "disagree": 0, "too_close_to_tell": 1}, "mean_difference": 0.2, "mean_absolute_difference_as_percent_of_the_mean_size": 19.3, "mean_absolute_difference_in_changes_between_members_as_percent_of_their_mean_size": 6.3}, "RPBE against r²SCAN+rVV10": {"on_each_member's_sign": {"agree": 7, "disagree": 0}, "on_each_pair's_order": {"agree": 20, "disagree": 0, "too_close_to_tell": 1}, "mean_difference": -0.186, "mean_absolute_difference_as_percent_of_the_mean_size": 18.2, "mean_absolute_difference_in_changes_between_members_as_percent_of_their_mean_size": 27.6}, "CCSD(T) on a cluster against r²SCAN+rVV10": {"on_each_member's_sign": {"agree": 5, "disagree": 0}, "on_each_pair's_order": {"agree": 9, "disagree": 0, "too_close_to_tell": 1}, "mean_difference": 0.148, "mean_absolute_difference_as_percent_of_the_mean_size": 12.3, "mean_absolute_difference_in_changes_between_members_as_percent_of_their_mean_size": 13.4}}}]}